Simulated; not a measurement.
{"film": "amorphous In–W oxide (In:W = 14:1)", "defect": "one added H", "series": "Added H atoms in amorphous In–W oxide (In:W = 14:1), from site to site", "method": "Plane-wave PAW DFT in our DFT code, at the one k-point (¼, ¼, ¼) and at the film's own fixed lattice. r²SCAN found the structures, with the middle of a smooth cutoff at 330 eV in the searches and then at 540 eV. HSE06, DD-PBE0 and HISS are single points at those structures, at 510 eV. DD-PBE0 has 1/ε∞ = 0.24 of exact exchange, by the film's calculated ε∞, and HISS is a double range-separated hybrid. An even number of electrons was relaxed without spin, and then tested for a lower magnetic state in r²SCAN, but in the hybrids' single points only at saddles with a narrow gap, and where W has about a fifth or more of r²SCAN's highest filled level. \"HSE06, relaxed\" is no single point, but has each structure converged again in HSE06. At each charge DFT relaxed starting structures about the site, and for a full shell that stayed there a learned potential proposed more. The lowest form at the site was taken, which needn't be the lowest in the cell. Where hops were searched, it then settled, step by step, into any lower minimum that it reaches with its electrons kept, either over less than 0.2 eV or, if that minimum is no hop away, by a way no higher than its lowest hop. Values are for the settled form unless they say otherwise. No search was made for single electrons on one or two W ions, which r²SCAN may not hold. H was searched throughout one sphere, of radius 3.5 Å about an O, so its forms lie at different places. At +1 it's a hydroxyl. At −1 it was searched as H⁻ on metal, and separately as a hydroxyl beside two electrons that metals trap within 4.2 Å of the H, and a level takes the lower of those in each method unless it says otherwise. That second search mostly began by drawing two metals together as the O between them made way, or by making room for a lone pair on any Sn, Sb or Ge. It had no learned potential, hops or settling, so how fast its form arises is unknown, and charge 0 wasn't started from it. A formation energy has the Fermi level at the conduction edge, counts O from ½O₂ and H from ½H₂ at rest, and has Kumagai and Oba's correction for a charge's images. A level (q/q′) is the Fermi level at which those charges tie. Levels are counted from the same method's conduction edge in the perfect cell, with its atoms at rest, so a negative one is in the gap and a positive one in the band. That edge is at Γ, from a 2×2×2 mesh. Electrons that spread over more than a quarter of the atoms are the band's, and give no value. Atoms' shares and charges, lengths and harmonic wavenumbers are r²SCAN's. A free energy adds the ideal gas and three modes for each atom that comes or goes, and no other change in the film's vibrations or edges. To see whether the glass itself had relaxed, each full shell's form was undone, with any missing O put back in the best of up to 25 holes. A form one hop away wasn't, and may include such a gain. It's the end of one of the lowest few hops, and others may end lower. A metal counts as bonded to O and to H within 2.65 and 2.45 Å for In and 2.55 and 2.25 Å for W. A bond to O is broken or made if it passes that by 0.15 Å on both sides. Coordinates are in Å from the O, the vacant site, the H or the middle of two H.", "film's_making": "The film is modelled by 6 cubic and periodic cells of 156 atoms, with no surface and no hydrogen of their own. They're fully oxidised (In at +3, W at +6), so no cation dopes them, and they have no carriers. A learned potential cooled each from a melt, at 30 K/ps from 1,900 to 700 K, at no pressure. Its cations began mixed at random, and cells so small can't show whether they would separate. 1 more of this film's cells was dropped for beginning to crystallise. r²SCAN relaxed the cells to zero pressure, though a cube keeps a shear stress, mostly of 1 to 2 GPa, and aged them: it put a vacancy (neutral, and +2) or a proton at each O, or a hydride beside each metal atom, relaxed, undid that and relaxed again, and kept forms that were over 0.04 eV lower with no O–O or metal–metal bond. A wider search can still find lower ones. A sputtered or ALD film isn't made so, and its structure may differ.", "known_errors": "A random sample of defects was repeated, across some tens of amorphous oxides of In or Sn with various other cations. At the same structures, 34 r²SCAN levels differed in VASP by 0.03 eV, and 70 formation energies by 0.05 (root mean squares; 2 and 4% of the gap). From each method's conduction edge, 136 levels lay on average 0.53 eV higher in r²SCAN than in the RPA with G₀W₀'s edge, and 0.38 higher in HSE06 (20 and 14% of G₀W₀'s gap). DD-PBE0's and HISS's differed from the RPA's by 2 and 4% of it (root mean squares), though their gaps are 19 and 23% wider. None of those was a one-electron level, or that of a hydroxyl's own search. At 16 sites in ten oxides with other cations than In, Ga and Zn, about 50% more starts were added to r²SCAN's search for a hydroxyl at −1. Fourteen kept their energy within 0.05 eV. One came out 0.09 eV higher, and one 0.74 lower, which lowers its level by about a third of r²SCAN's gap. The following tests are of the same methods in amorphous In–Ga–Zn oxides. At 34 sites r²SCAN's search was repeated with twice the effort and another seed. Of their 60 forms, 49 kept their energy within 0.05 eV. Seven came out lower, by up to 0.4 eV (about 30% of r²SCAN's gap), and four higher, by up to 0.75. Forms in five compositions were relaxed again in cells eight times as large, in r²SCAN at the lower cutoff and with no new search. Some bare vacancies then gave their electrons to the band, and fell by 0.4 to 1.5 eV (30% of r²SCAN's gap or more), so the small cell can hold forms that a film wouldn't. They were all three neutral ones whose filled level lay within 0.3 eV of the conduction edge, three of 13 from there to 0.7, and seven of nine at +1 within 0.6, but none of 13 deeper forms. With electrons kept at the defect, 39 levels moved by 0.05 eV (root mean square; 4% of that gap), and 81 formation energies by 0.06, but 20 others, in which more than five atoms move over 0.5 Å, by 0.18 (15%). Those tests were made before the hydroxyl was searched at −1. With about twice the starts its energy stayed within 0.05 eV at 17 of 24 sites, fell at six, by up to 0.3 eV (about 25% of r²SCAN's gap), and rose at one, by 0.4. A site then also starts from the whole cell's other minima, which lowered about one in eight, by a median of 0.3 eV and up to 1.2. Others may be missed by as much. In cells eight times as large, 20 forms with two electrons trapped beside one H were relaxed again too. Five of the nine whose filled level lay over r²SCAN's conduction edge or within 0.3 eV of it gave them to the band, but none of 11 deeper ones. With their electrons kept, their levels moved by 0.05 eV (root mean square; 3% of r²SCAN's gap). With the hydroxyl, 13 r²SCAN levels differed in VASP by 0.02 eV (2% of the gap), and 11 lay on average 0.57 eV over the RPA's, HSE06's 0.36 over, DD-PBE0's 0.04 under and HISS's 0.06 over (19, 12, 1 and 2% of G₀W₀'s gap). The correction for images puts its whole charge at the H, which by a model of two point charges lowers its level by about 0.02 eV.", "lab_check": "Nothing that this method gives for defects in this film has been checked against measurements. Against six measured amorphous oxides with Sn or Mg, HSE06's gaps were on average 31% too narrow, and HISS's and DD-PBE0's 12 and 15% off (root mean squares). What follows is of the same method in oxides of In, Ga and Zn alone. We found no measured thermodynamic level or formation energy of this defect in an amorphous film, so those and their trends with composition are unchecked. r²SCAN and HSE06 make H a shallow donor in crystalline ZnO, In₂O₃ and β-Ga₂O₃, as H or muonium is observed to be, while DD-PBE0 and HISS put its (+1/−1) level 0.3 eV under β-Ga₂O₃'s conduction edge. In dense amorphous InGaZnO₄ each method makes the lowest H⁺ stabler than the lowest H⁻ up to the conduction edge, in all eight cells, and in HSE06 no neutral atom was stable at any of 58 sites, as measured carriers and muons imply. A hydroxyl beside two trapped electrons, which was searched after that check, is stabler than the cell's lowest H⁺ at the edge in one of them in DD-PBE0 and HISS, and in none in r²SCAN or HSE06. With no bar set, H⁻'s filled level there (at the 50 or so sites where it stood out from the valence band) was on average 27% shallower in HSE06 than a measured state that grows with H but may be OH's, and 3 to 6% deeper in HISS and DD-PBE0. Five of hydrogen's harmonic wavenumbers in crystalline ZnO and In₂O₃ were 5.3% from measured ones in r²SCAN (root mean square, with the stretches' anharmonicity taken out), which just misses our bar of 5%. HSE06's gap of amorphous InGaZnO₄ is 21% under measured ones, and DD-PBE0's and HISS's are 8 to 9% over.", "cell": {"atoms": "In56 W4 O96", "side_Å": 12.72, "film's_density_g/cm³": 7.04}, "site": "cell 6, site 119, an O that was chosen at random, apart from its cell's others", "cell's_gap_eV": {"r²SCAN": 1.16}, "calculated_static_permittivity_in_the_correction": 18.3, "charges": [{"charge": "+1", "starting_structures": "55, of which 8 went to another place or bonding", "hydrogen_is": "a hydroxyl", "hydrogen": [{"nearest_O_Å": 0.98, "next_O_Å": 1.78, "between_those_O_Å": 2.61, "nearest_O's_metals": "In at 2.24 Å (6 O), In at 2.36 Å (6 O), In at 2.41 Å (6 O)", "Bader_charge_e": 0.61}], "from_the_chosen_site_Å": 2.54, "film's_change": {"furthest_move": "O by 1.22 Å", "move_over_0.5_Å": "4 O and 1 In", "bonds_broken": "4 In–O", "bonds_made": "4 In–O"}, "atoms_within_3.5_Å_xyz": "H 0.00 0.00 0.00; O -0.05 0.98 -0.03; O 0.96 -1.34 -0.66; In 2.00 0.75 -1.28; O -1.18 -0.57 2.21; In -0.59 1.41 2.10; In -2.14 1.54 -0.99; O 2.88 0.64 0.62; O 0.46 1.70 -2.57; O -2.98 -0.50 -0.74; O 0.53 -2.60 1.64; O 1.20 -0.11 2.97; W 1.42 -2.98 -0.11; O -2.15 2.30 1.08; In -2.90 -1.23 1.32", "H's_wavenumbers_cm⁻¹": [3469, 951, 879], "formation_energy_eV": {"r²SCAN": -1.28}, "of_which_the_images'_correction_in_r²SCAN_eV": 0.06, "to_add_for_a_free_energy_eV": {"for its H, against 0.05 bar of H₂": {"100 °C": 0.45}}}, {"charge": "0", "searched_without": "any start from the hydroxyl beside trapped electrons, which with one electron may be a form too, and the lowest", "starting_structures": "2, of which 1 trapped their charge elsewhere in the film and 1 gave electrons to the conduction band", "no_form": "r²SCAN found none here, and the hybrids weren't tried."}, {"charge": "−1", "searched_as": "H⁻ on metal", "starting_structures": "45, of which 3 went to another place or bonding and 13 gave electrons to the conduction band", "hydrogen_is": "H on metal", "hydrogen": [{"nearest_O_Å": 2.175, "its_metals": "In at 1.72 Å (6 O), In at 2.42 Å (6 O)", "Bader_charge_e": -0.3}], "from_the_chosen_site_Å": 2.89, "film's_change": {"furthest_move": "O by 0.42 Å", "bonds_broken": "1 In–O"}, "atoms_within_3.5_Å_xyz": "H 0.00 0.00 0.00; In -0.38 -1.25 -1.11; O -0.19 -0.13 2.16; In 0.51 1.94 1.36; O -1.65 0.67 -1.88; O 0.85 -2.34 0.96; O 1.75 2.10 -0.35; O -1.45 2.36 0.30; O 1.54 -0.51 -2.29; O 2.73 -0.12 1.00; W 0.23 -1.80 2.58; O -2.47 -1.92 -0.48; In 1.69 1.76 -2.36; W -1.88 2.40 -1.54", "H's_wavenumbers_cm⁻¹": [1765, 702, 539], "highest_filled_Kohn–Sham_level_with_over_8%_on_H,_where_near_or_over_the_valence_edge_eV": {"r²SCAN": -1.25}, "formation_energy_eV": {"r²SCAN": 1.13}, "of_which_the_images'_correction_in_r²SCAN_eV": 0.08, "to_add_for_a_free_energy_eV": {"for its H, against 0.05 bar of H₂": {"100 °C": 0.3, "250 °C": 0.42}}}, {"charge": "−1", "searched_as": "a hydroxyl beside two trapped electrons", "starting_structures": "92, of which 55 gave electrons to the conduction band, 10 trapped their charge elsewhere in the film and 2 went to another place or bonding", "hydrogen_is": "a hydroxyl", "hydrogen": [{"nearest_O_Å": 0.968, "next_O_Å": 2.3, "between_those_O_Å": 2.65, "nearest_O's_metals": "In at 2.19 Å (5 O), In at 2.36 Å (6 O), In at 2.38 Å (6 O)", "Bader_charge_e": 0.57}], "trapped_electrons": {"of_the_highest_filled_level": "In with 5 O has 24% (and gains 0.68 e), In with 5 O has 12% (and gains 0.31 e), W with 6 O has 5% (and gains 0.03 e)", "closest_of_those_metals": "In–In at 3.02 Å, against 4.42 in the perfect film"}, "from_the_chosen_site_Å": 2.64, "film's_change": {"furthest_move": "In by 1.15 Å", "move_over_0.5_Å": "2 In and 3 O", "bonds_broken": "4 In–O", "bonds_made": "2 In–O"}, "atoms_within_3.5_Å_xyz": "H 0.00 0.00 0.00; O -0.12 0.93 0.24; O 2.30 -0.12 -0.03; O 0.35 -2.22 -0.68; In 1.43 -0.83 -1.99; In -1.39 0.93 2.02; In 1.81 1.09 1.62; O -0.23 0.68 -2.57; O -1.70 -1.13 1.99; O 0.76 -0.78 2.68; In 0.28 2.60 -1.38; O -2.82 1.59 0.72; In -2.91 0.98 -1.36; O 0.29 1.94 2.80", "H's_wavenumbers_cm⁻¹": [3691, 946, 642], "trapped_electrons'_Kohn–Sham_level_eV": {"r²SCAN": 0.02}, "formation_energy_eV": {"r²SCAN": 0.7}, "of_which_the_images'_correction_in_r²SCAN_eV": 0.04, "to_add_for_a_free_energy_eV": {"for its H, against 0.05 bar of H₂": {"100 °C": 0.44}}, "relaxed_at_+1,_in_r²SCAN_at_the_lower_cutoff": {"over_the_form_given_at_+1_eV": 0.0}}], "level_(+1/−1)_from_the_conduction_edge_eV": {"r²SCAN": 0.99}, "that_level_with_each_form_at_−1_eV": {"searched as H⁻ on metal": {"r²SCAN": 1.21}, "searched as a hydroxyl beside two trapped electrons": {"r²SCAN": 0.99}}, "stable_charge_at_the_conduction_edge,_before_any_hop": {"r²SCAN": "+1"}, "those_methods_agree_on_it": true, "notes": ["At charge +1, the film doesn't go back once the defect is undone, but in r²SCAN stays 0.05 eV over where it began.", "In the first form at −1, relaxing in HSE06 led to another structure, with a move of 0.5 Å, so that has no value.", "HSE06's relaxation of the perfect film moved an atom by 0.7 Å, so its formation energies may include a change of the film's own.", "In the second form at −1, in r²SCAN, the highest filled level lies over the conduction edge or within 0.3 eV of it, so in a larger cell the band may take its electrons."], "note_on_the_runs": "A run of rough relaxations has up to four, with the time of all and the steps of the longest.", "run_times": ["rough r²SCAN relaxations of a search, in our DFT code, 57 runs (156 to 157 atoms): 62 to 3,089 s each on 4 vCPUs (AMD EPYC, Intel Xeon).", "relaxations with a learned potential, and not DFT, 2 runs (157 atoms): 8 s each on one shared H100.", "r²SCAN relaxation and single point, in our DFT code, 5 runs (156 to 157 atoms): 257 to 744 s each on 8 vCPUs (AMD EPYC, Intel Xeon).", "single points in HSE06, DD-PBE0, HISS, with the search for lower states, in our DFT code, 4 runs (156 to 157 atoms): 44 to 73 s each on one H100.", "HSE06 relaxation and single point, in our DFT code, 4 runs (156 to 157 atoms): 25 to 36 s each on one H100.", "r²SCAN force constants by finite differences, in our DFT code, 3 runs (157 atoms): 352 to 437 s each on 8 vCPUs (AMD EPYC, Intel Xeon).", "the molecule H₂ in each method, in our DFT code (2 atoms): 312 s on 8 vCPUs (Intel Xeon).", "single points in r²SCAN, HSE06, DD-PBE0, HISS, with the search for lower states, in our DFT code (156 atoms): 118 s on one H100.", "single points in HSE06, with the search for lower states, in our DFT code (156 atoms): 45 s on one H100."]}